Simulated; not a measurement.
{"formula": "Na3RhCl6", "space_group": "P-31c", "property": "refractive index and optical absorption", "method": {"name": "r²SCAN by independent particles, moved to HSE06's gap, without excitons, local fields, phonons or spin–orbit coupling", "program": "dft", "known_error": "In our tests on 54 crystals with direct gaps over 1.2 eV, it missed the refractive index measured below the gap by 3% on average, while Abbe numbers were about a quarter too high, and absorption near the edge was often only half the measured."}, "notes": ["If this gap lies between the filled and the empty d levels of Rh, excitations within that shell can absorb light far below it.", "The onsets share the error of HSE06's gap. In our tests on 13 compounds of Ru, Rh or Os without moments, to which it gave under 2.3 eV, HSE06's gap was always wider than the measured one, by 0.35 eV on average.", "Coordinates of k are in the reciprocal axes of the conventional cell.", "The remaining notes are on the crystal's structure and ground state.", "In our tests on compounds of Rh, Ir, Pd, Pt or Au with oxygen or a halogen, the gap in r²SCAN was typically 30 to 50% narrower than HSE06's, which may itself be too wide."], "values": {"refractive_index_at_long_wavelengths": 1.77, "electronic_permittivity": 3.13, "refractive_index_at_589_nm": 1.82, "refractive_index_at_589_nm_by_polarisation": {"across c": 1.81, "along c": 1.83}, "birefringence_at_long_wavelengths": 0.018, "birefringence_at_589_nm": 0.022, "abbe_number": 22, "onset_of_direct_absorption_at_1_per_μm_eV": 3.71, "onset_above_band_gap_eV": 0.09, "onset_of_direct_absorption_at_10_per_μm_eV": 3.84, "direct_absorption_at_589_nm_per_μm": 0, "efficiency_of_an_ideal_solar_cell_0.5_μm_thick_by_direct_absorption_percent": 0.6}, "structure": {"cell": {"a": 6.807, "c": 11.957}, "sites": [["Na", "2a", 0, 0, 0.25], ["Na", "4f", "1/3", "2/3", 0.5414], ["Rh", "2c", "1/3", "2/3", 0.25], ["Cl", "12i", 0.0573, 0.3801, 0.1343]], "relaxed_in": "r²SCAN", "starting_structure": "a calculated one from the Open Quantum Materials Database"}, "ground_state": {"method": "r²SCAN", "program": "dft", "energy_above_hull_meV_per_atom": 11, "magnetic_order": "none"}, "notes_on_the_results": {"notes": ["Every transition is moved up by 1.39 eV, which makes the least direct gap 3.64 eV, as in HSE06. That is also its band gap, to within 0.02 eV.", "The transition across r²SCAN's least direct gap, at a point near k = (0.5, −0.23, 0.3), is forbidden or nearly so: its Kane energy 2|p|²/m is under 0.01 eV. The first transition at that point whose mean Kane energy is 1 eV or more lies 1.69 eV higher.", "The polarisations' onsets lie close together: their spread, from where one reaches 1 per μm to where all do, is 0.03 eV.", "Up to 11 eV, the mean ε₂, smoothed, has peaks of 1.0 at 3.9 eV, 5.4 at 5.3 eV and 6.1 at 6.8 eV."]}, "run_times": {"this_property": ["HSE06 single point with band energies (20 atoms, 32 k-points, bands at 3 k-points): 41 s on 16 vCPUs (AMD EPYC).", "r²SCAN single point with independent-particle optics, 2 runs (20 atoms, 48 k-points): 20 s (1 k-point for the optics, 45 empty bands) and 12 min (98 empty bands) on 4 vCPUs (AMD EPYC).", "Together these used 58 vCPU-minutes."]}}